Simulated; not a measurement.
{"formula": "HfZrCSe", "space_group": "P-3m1", "property": "orbital make-up of the electronic states", "method": {"name": "r²SCAN, with Löwdin's projections of the states", "program": "our DFT code", "known_error": "In our tests on 61 crystals, our DFT code and VASP agreed within 0.05 eV on a centre and 1 point on a share nine times in ten, but another choice of orbitals often changes a share by 10 to 60% of itself, and typically moves a centre by 0.1 eV, or by 0.3 for an early metal's d and 0.7 for a metal's p."}, "notes": ["Our DFT code projects the states on free atoms' orbitals, made orthogonal by Löwdin's method, and our own script averages over energy, so counts and shares are approximate.", "A shell's centre is the mean energy of the middle 80% of its filled states, over all its element's atoms, and its marks are the means around their 10% and 90% points. Its count includes its share of the bonds, so a formally empty shell has one too.", "Energies are from the Fermi level, and states are counted down to −17 eV. A shell may have gaps between its marks, so its centre is a mean and needn't be a level. Weight in a distant band can pull a mark far out, and the centre too.", "Densities of states are of both spins, and are converged to about 5%, except beside narrow peaks and in dips. Those at the Fermi level are averaged over about 0.1 eV, so beside a steep edge they take in its tail.", "The rest of the states lies in shells that aren't named, such as most elements' outer s, or in no orbital, as between the atoms. Most metals' empty p shells aren't projected on, so their neighbours' counts and shares take in part of that weight.", "These states are calculated without spin–orbit coupling, which would split Hf 5d and Se 4p."], "structure": {"cell": {"a": 3.458, "c": 12.493}, "sites": [["Hf", "2d", "1/3", "2/3", 0.094], ["Zr", "2d", "1/3", "2/3", 0.4039], ["C", "1a", 0, 0, 0], ["C", "1b", 0, 0, 0.5], ["Se", "2d", "1/3", "2/3", 0.7537]], "relaxed_in": "r²SCAN", "starting_structure": "a calculated one from the Open Quantum Materials Database"}, "values": {"filled_shells": {"Hf 5d": {"electrons_per_atom": 3.0, "centre_eV": null, "lower_mark_eV": null, "upper_mark_eV": -0.8}, "Zr 4d": {"electrons_per_atom": 2.9, "centre_eV": -3.49, "lower_mark_eV": null, "upper_mark_eV": -0.8}, "C 2p": {"electrons_per_atom": 3.3, "centre_eV": -3.78, "lower_mark_eV": -5.4, "upper_mark_eV": -2.9}, "Se 4p": {"electrons_per_atom": 4.5, "centre_eV": -4.93, "lower_mark_eV": -6.8, "upper_mark_eV": -2.8}}, "states_at_the_fermi_level_per_eV_per_atom": 0.17, "mean_states_per_eV_per_atom_in_ranges_from_the_fermi_level": {"−1.5 to 0 eV": 0.26, "−0.3 to 0 eV": 0.15, "0 to 0.3 eV": 0.22, "0 to 1.5 eV": 0.34}, "shares_at_the_fermi_level_percent": {"Zr 4d": 51, "Hf 5d": 37, "C 2p": 4, "Se 4p": 3, "the rest": 4}, "states_at_the_fermi_level_per_eV_per_atom_of_its_element": {"Hf 5d": 0.25, "Zr 4d": 0.35, "C 2p": 0.028, "Se 4p": 0.023}}, "ground_state": {"method": "r²SCAN", "program": "our DFT code", "energy_above_hull_meV_per_atom": 1, "magnetic_order": "none"}, "notes_on_the_results": {"notes": ["Part of Hf 5d lies far down, among the s bands, which pull its lower mark down to −10.4 eV, and can pull its centre too, which comes out at −4.03 eV, so neither is given as a value.", "Part of Zr 4d lies far down, among the s bands, which pull its lower mark down to −9.0 eV, so that isn't given as a value.", "Within 1.5 eV of the Fermi level the density of states, per eV and atom and averaged over about 0.1 eV, is highest (0.42) at +0.55 eV. Within 1.5 eV of the Fermi level it is lowest (0.14) at −0.25 eV."]}, "run_times": {"this_property": ["Our DFT code, r²SCAN single point with density of states (8 atoms, 432 k-points, 2,904-point k-mesh for the density of states): 18 s on 16 vCPUs (Intel Xeon)."]}}